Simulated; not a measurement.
{"formula": "LaSc(AsO4)2", "space_group": "P-3m1", "property": "phonon spectrum", "method": {"name": "harmonic phonons by finite displacements in r²SCAN", "program": "Our DFT code for the forces and phonopy 4.13 for the interpolation, with our own scripts for the force constants and sums", "known_error": "In our tests of r²SCAN, 11 of 136 crystals with a measured structure had an imaginary mode, and in 7 crystals whose lowest mode was at 20i to 73i cm⁻¹, VASP's lay within 9 cm⁻¹ of it."}, "notes": ["The force constants are from frozen waves at 4 distinct wavevectors, on a superlattice that is at least 10 Å across.", "The LO–TO splitting is from Born charges and ε∞ found by perturbation theory in our DFT code with r²SCAN.", "The optical frequencies at Γ are without the shift of the longitudinal modes.", "The zone's boundary is listed only where a wave doubles the cell.", "The dispersion's lines are in the reciprocal axes of the conventional cell, and run from Γ up to the wave that doubles the primitive cell. A point with * is interpolated, which is least sure for the lowest branches, and can make a real mode imaginary. At ζ = 0 the longitudinal modes have their shift for that direction.", "A negative frequency is an imaginary one.", "The remaining notes are on the crystal's structure and ground state.", "The gap in r²SCAN is typically 20 to 30% too narrow, by our tests."], "caution": "Some of these results are doubtful; see the notes after them.", "structure": {"cell": {"a": 5.409, "c": 6.937}, "sites": [["La", "1a", 0, 0, 0], ["Sc", "1b", 0, 0, 0.5], ["As", "2d", "1/3", "2/3", 0.2207], ["O", "2d", "1/3", "2/3", 0.9804], ["O", "6i", 0.1632, 0.8368, 0.298]], "relaxed_in": "r²SCAN", "starting_structure": "a calculated one from the Alexandria database"}, "values": {"has_imaginary_modes": true, "most_imaginary_frequency_cm-1": -102, "most_imaginary_at": "A", "highest_frequency_cm-1": 988, "optical_frequencies_at_gamma_cm-1": [-97, -97, 40, 89, 135, 135, 151, 151, 160, 172, 172, 195, 252, 252, 311, 311, 341, 341, 370, 391, 393, 393, 397, 397, 483, 822, 822, 836, 836, 868, 868, 915, 956], "highest_longitudinal_frequency_at_gamma_cm-1": 958, "frequencies_at_zone_boundary_cm-1": {"A": [-102, -102, 38, 83, 83, 89, 94, 94, 125, 139, 139, 144, 186, 186, 200, 268, 268, 313, 313, 338, 338, 370, 370, 381, 413, 413, 484, 523, 823, 823, 835, 835, 868, 892, 955, 957], "L": [-75, -25, 60, 99, 116, 120, 121, 135, 151, 164, 164, 199, 216, 226, 229, 235, 273, 278, 301, 320, 327, 349, 380, 399, 400, 420, 423, 487, 826, 838, 864, 865, 882, 898, 901, 974], "M": [-62, -46, 57, 62, 75, 111, 131, 148, 150, 162, 185, 196, 197, 230, 242, 248, 255, 286, 294, 315, 341, 349, 367, 405, 422, 423, 444, 451, 825, 839, 861, 865, 874, 897, 909, 988]}, "dispersion_cm-1": {"(ζ, 0, 0)": {"ζ = 0": [-97, -19, 0, 0, 0, 40, 89, 135, 135, 151, 151, 160, 172, 172, 195, 252, 310, 311, 341, 341, 352, 370, 391, 393, 393, 397, 410, 483, 822, 836, 836, 868, 868, 915, 943, 956], "ζ = 1/4*": [-82, 32, 40, 50, 87, 96, 116, 140, 148, 154, 156, 174, 182, 188, 195, 258, 302, 306, 316, 328, 332, 357, 373, 391, 412, 416, 431, 473, 823, 838, 849, 867, 870, 909, 918, 979], "ζ = 1/2": [-62, -46, 57, 62, 75, 111, 131, 148, 150, 162, 185, 196, 197, 230, 242, 248, 255, 286, 294, 315, 341, 349, 367, 405, 422, 423, 444, 451, 825, 839, 861, 865, 874, 897, 909, 988]}, "(ζ, ζ, 0)": {"ζ = 0": [-97, -19, 0, 0, 0, 40, 89, 135, 135, 151, 151, 160, 172, 172, 195, 252, 310, 311, 341, 341, 352, 370, 391, 393, 393, 397, 410, 483, 822, 836, 836, 868, 868, 915, 943, 956], "ζ = 1/3*": [-58, -56, -56, 124, 133, 133, 135, 135, 161, 187, 187, 187, 197, 209, 209, 263, 269, 269, 285, 316, 316, 346, 404, 404, 428, 430, 430, 442, 833, 833, 864, 864, 879, 899, 899, 988], "ζ = 1/2": [-62, -46, 57, 62, 75, 111, 131, 148, 150, 162, 185, 196, 197, 230, 242, 248, 255, 286, 294, 315, 341, 349, 367, 405, 422, 423, 444, 451, 825, 839, 861, 865, 874, 897, 909, 988]}, "(0, 0, ζ)": {"ζ = 0": [-97, -97, 0, 0, 0, 40, 89, 135, 135, 151, 151, 172, 172, 192, 195, 252, 252, 311, 311, 341, 341, 391, 393, 393, 397, 397, 483, 517, 822, 822, 836, 836, 868, 891, 956, 958], "ζ = 1/4*": [-99, -99, 39, 41, 41, 72, 89, 129, 129, 137, 137, 176, 182, 182, 198, 260, 260, 312, 312, 339, 339, 378, 378, 386, 409, 409, 484, 520, 822, 822, 836, 836, 868, 891, 956, 957], "ζ = 1/2": [-102, -102, 38, 83, 83, 89, 94, 94, 125, 139, 139, 144, 186, 186, 200, 268, 268, 313, 313, 338, 338, 370, 370, 381, 413, 413, 484, 523, 823, 823, 835, 835, 868, 892, 955, 957]}}, "density_of_states": {"bin_width_cm-1": 50, "percent_of_modes": [3, 5, 11, 14, 5, 8, 11, 6, 8, 3, 0, 0, 0, 0, 0, 0, 6, 10, 3, 3], "percent_imaginary": 4.5}, "mean_frequency_cm-1": null, "zero_point_energy_meV_per_atom": null, "vibrational_entropy_J_per_K_mol_atoms": null, "isochoric_heat_capacity_J_per_K_mol_atoms": null}, "ground_state": {"method": "r²SCAN", "program": "our DFT code", "energy_above_hull_meV_per_atom": 85, "magnetic_order": "none"}, "notes_on_the_results": {"notes": ["There are imaginary modes at 4 of the 4 wavevectors that were calculated. The lowest calculated mode is 102i cm⁻¹ at A. It has 54% of its kinetic energy on O and 46% on La, and moves the atoms mostly perpendicular to c. O moves furthest. So the crystal would distort at 0 K, unless zero-point motion prevents it. Heat can make such a structure stable, which harmonic phonons can't show.", "The sums over the modes don't count as values, since they need every mode to be real. With every imaginary mode, which is 4.5% of all, taken as a real one of the same size, the sums over the zone give a mean frequency of 380 cm⁻¹, a zero-point energy of 70.6 meV per atom, and at 298 K an entropy of 22.6 and a heat capacity of 18.5 J/(K·mol of atoms). The lowest gap in the spectrum runs from 523 to 822 cm⁻¹."]}, "run_times": {"this_property": ["Our DFT code, r²SCAN single point, 13 runs (12 atoms, 72 k-points): 12 to 34 s each on 4 vCPUs (Intel Xeon), summing to 6.6 min.", "Our DFT code, r²SCAN single point, 29 runs (24 atoms, 36 k-points): 8 to 26 s each on 16 vCPUs, summing to 7.3 min.", "Our DFT code, r²SCAN DFPT permittivity and Born charges with their ground state (12 atoms, 72 k-points, further k-points of its own for the field's response): 19 s on 16 vCPUs (Intel Xeon).", "phonopy, phonon spectrum and thermal properties from given force constants (12 atoms): 3 s on 4 vCPUs (AMD EPYC).", "phonopy, phonon density of states from given force constants (12 atoms): 3 s on 4 vCPUs (AMD EPYC).", "phonopy, phonon dispersion from given force constants (12 atoms): 1 s on 4 vCPUs (AMD EPYC).", "Together these used 2.5 vCPU-hours."]}}